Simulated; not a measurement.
{"formula": "La5Rh2In2", "space_group": "Cmce", "property": "relaxed structure and formation energy", "method": {"name": "r²SCAN", "program": "dft", "known_error": "On alloys and other crystals with few anions or none in our tests, it missed measured formation enthalpies by 0.05 eV per atom and volumes by 1.5% on average. Its competing phases and elements may have used any of our builds. Put on one zero, their energies agreed within 0.13 meV per atom in nine of ten, but about one magnetic run in fifty ended in another state."}, "notes": ["The hull is built from a list of measured and predicted phases of these elements, in the same method. Most of those were relaxed by a learned potential and then loosely by DFT, which in a few left the potential's cell as it was.", "In our tests the cohesive energies of 22 transition metals missed by 0.4 eV per atom on average, and a compound carries its elements' errors in proportion.", "The states at the Fermi level are averaged over about 0.1 eV.", "A label such as La1 counts that element's sites, in the structure's order.", "The formation energy is relative to double hcp La, fcc Rh and tetragonal In.", "Our list of phases has no other structure of this formula, so none was compared."], "structure": {"cell": {"a": 16.39, "b": 7.154, "c": 9.075}, "sites": [["La", "4a", 0, 0, 0], ["La", "16g", 0.1201, 0.1457, 0.3211], ["Rh", "8f", 0, 0.1433, 0.615], ["In", "8d", 0.2122, 0, 0]], "relaxed_in": "r²SCAN", "before_relaxation": {"source": "a calculated one from the Alexandria database", "space_group": "Cmce", "cell": {"a": 16.437, "b": 7.256, "c": 8.945}, "sites": [["La", "4a", 0, 0, 0], ["La", "16g", 0.1197, 0.1517, 0.3207], ["Rh", "8f", 0, 0.1415, 0.6179], ["In", "8d", 0.214, 0, 0]]}}, "values": {"formation_energy_eV_per_atom": -0.608, "energy_above_hull_meV_per_atom": 82, "cohesive_energy_eV_per_atom": 4.53, "band_gap_eV": 0.0, "states_at_fermi_level_per_eV_per_atom": 0.71, "unenhanced_sommerfeld_coefficient_mJ_per_K2_per_mol_of_atoms": 1.68, "density_g_per_cm3": 7.05, "volume_Å3_per_atom": 29.56, "magnetic_order": "none", "dimensions_of_bonding": 3, "is_polar": false, "nearest_neighbours_Å": {"La–Rh": 2.76, "La–In": 3.36}, "neighbours": {"La1": "2 Rh at 2.76 Å (180° apart), 2 In at 3.48 Å and 8 La (4 at 3.60 and 4 at 3.67 Å) [2 more Rh at 3.64 Å]", "La2": "3 Rh (1 at 2.91, 1 at 3.11 and 1 at 3.31 Å), 3 In (1 at 3.36, 1 at 3.37 and 1 at 3.44 Å) and 6 La at 3.60 to 3.94 Å", "Rh": "7 La at 2.76 to 3.31 Å and 1 Rh at 2.93 Å", "In": "7 La at 3.36 to 3.48 Å"}, "shortest_distances_of_other_pairs_Å": {"In–In": 3.79}, "lowest_mixture_of_other_formulas": [{"formula": "La11Rh4In9", "space_group": "Cmmm", "share_of_atoms": 0.407, "formation_energy_eV_per_atom": -0.757, "structure_is_from": "Alexandria"}, {"formula": "La12Rh7In", "space_group": "I4/mcm", "share_of_atoms": 0.394, "formation_energy_eV_per_atom": -0.692, "structure_is_by_analogy": true}, {"formula": "La8RhIn3", "space_group": "P6_3mc", "share_of_atoms": 0.199, "formation_energy_eV_per_atom": -0.547, "structure_is_by_analogy": true}], "energy_above_that_mixture_meV_per_atom": 82}, "notes_on_the_results": {"notes": ["DFT reaches this structure both by itself and after a learned potential has taken the relaxation's first steps. No distortion of lower symmetry was looked for, except any that an order of spins or orbitals brings, so the crystal may be unstable against one.", "No lower state came from starting with parallel or opposed spins."]}, "run_times": {"relaxation_and_ground_state": ["The learned potential PET-MAD, first guess at the structure, which DFT may not use (18 atoms): 12 s on 4 vCPUs (AMD EPYC).", "r²SCAN single point, 3 runs (18 atoms): from 27 s (72 k-points, light settings) to 54 s (24 k-points, spin-polarised) on 4 vCPUs (Intel Xeon), summing to 1.9 min.", "r²SCAN single point, 9 runs: from 14 s (18 atoms, 72 k-points, spin-polarised, light settings) to 46 s (36 atoms, 36 k-points, spin-polarised, light settings) on 16 vCPUs, summing to 4.1 min.", "r²SCAN relaxation, 3 runs (18 atoms): from 28 s (80 k-points, 3 steps) to 39 s (90 k-points, 11 steps) on 16 vCPUs, summing to 95 s.", "r²SCAN single point with band energies (18 atoms, 96 k-points, bands at 83 k-points): 32 s on 16 vCPUs (Intel Xeon).", "Together these used 1.8 vCPU-hours."]}}